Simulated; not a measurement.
{"formula": "BaCaAgF7", "space_group": "P2_1/c", "property": "band gap", "method": {"name": "HSE06, without phonons or spin–orbit coupling", "program": "dft", "known_error": "We have no test on such magnets, and in our tests on 44 magnetic insulators of 3d metals HSE06 missed the measured gap by 0.7 eV on average."}, "notes": ["Coordinates of k are in the reciprocal axes of the conventional cell.", "The remaining notes are on the crystal's structure and ground state.", "r²SCAN can choose the wrong magnetic order, or give one to a crystal that really has none."], "caution": "The crystal's structure or ground state is in some doubt; see the notes after the results.", "structure": {"cell": {"a": 5.693, "b": 10.957, "c": 9.591, "beta": 91.37}, "sites": [["Ag", "4e", 0.1944, 0.1558, 0.2957], ["Ba", "4e", 0.2743, 0.6525, 0.5224], ["Ca", "4e", 0.2943, 0.072, 0.6409], ["F", "4e", 0.0017, 0.1941, 0.7239], ["F", "4e", 0.0835, 0.0536, 0.1269], ["F", "4e", 0.1113, 0.6088, 0.1021], ["F", "4e", 0.2844, 0.2387, 0.4829], ["F", "4e", 0.3442, 0.4925, 0.8994], ["F", "4e", 0.4125, 0.0169, 0.8519], ["F", "4e", 0.4958, 0.2455, 0.2245]], "relaxed_in": "r²SCAN", "starting_structure": "a calculated one from the Materials Project"}, "values": {"band_gap_eV": 2.79, "gap_type": "direct", "valence_top_at": "zone-boundary point k = (0.5, 0, 0)", "conduction_bottom_at": "zone-boundary point k = (0.5, 0, 0)", "least_direct_gap_eV": 2.79}, "ground_state": {"method": "r²SCAN", "program": "dft", "energy_above_hull_meV_per_atom": 48, "band_gap_eV": 1.25, "magnetic_order": "antiferromagnetic"}, "notes_on_the_results": {"notes": ["The valence bands are as high at a point near k = (0.36, 0, 0.25), to within 0.01 eV.", "The conduction bands are as low at the zone-boundary point k = (0.5, 0.5, 0), to within 0.01 eV.", "The remaining notes are on the crystal's structure and ground state.", "The crystal's relaxation moved far from the starting structure."]}, "run_times": {"this_property": ["HSE06 single point with band energies (40 atoms, 12 k-points, bands at 5 k-points, spin-polarised): 74 s on 32 vCPUs (AMD EPYC)."]}}